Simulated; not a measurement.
{"formula": "K2PuSe3", "space_group": "C2/m", "property": "orbital make-up of the electronic states", "method": {"name": "r²SCAN+rVV10, with Löwdin's projections of the states", "program": "our DFT code", "known_error": "In our tests on 61 crystals, our DFT code and VASP agreed within 0.05 eV on a centre and 1 point on a share nine times in ten, but another choice of orbitals often changes a share by 10 to 60% of itself, and typically moves a centre by 0.1 eV, or by 0.3 for an early metal's d and 0.7 for a metal's p."}, "notes": ["Our DFT code projects the states on free atoms' orbitals, made orthogonal by Löwdin's method, and our own script averages over energy, so counts and shares are approximate.", "A shell's centre is the mean energy of the middle 80% of its filled states, over all its element's atoms, and its marks are the means around their 10% and 90% points. Its count includes its share of the bonds, so a formally empty shell has one too.", "Energies are from the valence-band top, and states are counted down to −12 eV, or −17 for K 3p, Pu 6d and Se 4p. A shell may have gaps between its marks, so its centre is a mean and needn't be a level. Weight in a distant band can pull a mark far out, and the centre too.", "In reality the 5f states of Pu are much changed by spin–orbit coupling and by correlation, which are left out, so their figures are only a rough guide.", "The shares of the highest filled and the lowest empty state are means over any states that are degenerate with them. Those within 0.3 eV can differ, since a flatter band nearby can outweigh that state.", "The rest of the states lies in shells that aren't named, such as most elements' outer s, or in no orbital, as between the atoms. Most metals' empty p shells aren't projected on, so their neighbours' counts and shares take in part of that weight.", "The d shell of Pu is wide enough to take in part of the neighbours' states, so its weight in the filled states can be too high.", "These states are calculated without spin–orbit coupling, which would split Se 4p.", "The remaining notes are on the crystal's structure and ground state.", "A partly filled 5f shell has several states in r²SCAN, and a calculation can end in one that is up to 0.1 eV per atom above the lowest, with another gap and another ranking of the magnetic orders.", "r²SCAN puts the filled 5f levels of plutonium too high and the empty ones too low, so the real gap may be much wider than r²SCAN's.", "With spin–orbit coupling a gap in r²SCAN+rVV10 is usually too narrow, so it needn't be nearer the real one than the gap without.", "r²SCAN+rVV10 can choose the wrong magnetic order, or give one to a crystal that really has none."], "caution": "The crystal's structure or ground state is in some doubt; see the notes after the results.", "values": {"filled_shells": {"K 3p": {"electrons_per_atom": 6.0, "centre_eV": -13.08, "lower_mark_eV": -13.3, "upper_mark_eV": -12.5}, "Pu 6d": {"electrons_per_atom": 2.4, "centre_eV": null, "lower_mark_eV": null, "upper_mark_eV": -1.1}, "Pu 5f": {"electrons_per_atom": 5.1, "centre_eV": -1.22, "lower_mark_eV": -1.9, "upper_mark_eV": -0.3}, "Se 4p": {"electrons_per_atom": 4.7, "centre_eV": -1.4, "lower_mark_eV": -2.5, "upper_mark_eV": -0.5}}, "shares_within_0.3_eV_of_the_valence_band_top_percent": {"Se 4p": 49, "Pu 5f": 47, "Pu 6d": 1, "the rest": 3}, "shares_within_0.3_eV_of_the_conduction_band_bottom_percent": {"Pu 5f": 86, "Se 4p": 11, "Pu 6d": 2, "the rest": 2}, "shares_of_the_highest_filled_state_percent": {"Se 4p": 67, "Pu 5f": 29, "Pu 6d": 1, "the rest": 3}, "shares_of_the_lowest_empty_state_percent": {"Pu 5f": 97, "Se 4p": 2, "the rest": 1}}, "structure": {"cell": {"a": 7.476, "b": 13.087, "c": 7.907, "beta": 108.95}, "sites": [["K", "2a", 0, 0, 0], ["K", "2d", 0, 0.5, 0.5], ["K", "4g", 0, 0.3462, 0], ["Pu", "4h", 0, 0.1678, 0.5], ["Se", "4i", 0.2, 0, 0.7067], ["Se", "8j", 0.2429, 0.1861, 0.2884]], "relaxed_in": "r²SCAN+rVV10", "starting_structure": "a calculated one from the Alexandria database"}, "ground_state": {"method": "r²SCAN+rVV10", "program": "our DFT code", "energy_above_hull_meV_per_atom": 0, "magnetic_order": "antiferromagnetic", "kind_of_order_is_decided_in_this_method": false}, "notes_on_the_results": {"notes": ["Part of Pu 6d lies far down, among the s bands, which pull its lower mark down to −11.6 eV, and can pull its centre too, which comes out at −3.54 eV, so neither is given as a value.", "The highest energy at which K 3p holds most of the states is −12.66 eV, and the next band begins 0.50 eV above that.", "The remaining notes are on the crystal's structure and ground state.", "The ground state's moments on plutonium are the spins alone, without the orbital moments that spin–orbit coupling brings. The real moments on plutonium, and their order, may be quite different, or they may vanish.", "The magnetic order is undecided, since the lowest states are too close to rank with confidence.", "The ground state's band edges weren't searched for again with spin–orbit coupling, so its gap with that may be too wide."]}, "run_times": {"this_property": ["Our DFT code, r²SCAN+rVV10 single point with density of states (24 atoms, 75 k-points, 324-point k-mesh for the density of states, spin-polarised): 11 min on 32 vCPUs (Intel Xeon)."]}}